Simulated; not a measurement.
{"formula": "SrLaCuS3", "space_group": "Pnma", "property": "refractive index and optical absorption", "method": {"name": "r²SCAN by independent particles, moved to HSE06's gap, without excitons, local fields, phonons or spin–orbit coupling", "program": "dft", "known_error": "In our tests on 54 crystals with direct gaps over 1.2 eV, it missed the refractive index measured below the gap by 3% on average, while Abbe numbers were about a quarter too high, and absorption near the edge was often only half the measured."}, "notes": ["r²SCAN misplaces the f levels of La, so the transitions from or to them are unreliable.", "The onsets share the error of HSE06's gap. In our tests on 80 compounds of Cu or Ag, HSE06 missed the measured gap by 0.35 eV on average, and was usually too narrow.", "The remaining notes are on the crystal's structure and ground state.", "r²SCAN puts Cu's and Ag's filled d levels too high, so such a compound's gap is typically 0.6 to 1.1 eV too narrow, and can close."], "caution": "Some of these results are doubtful; see the notes after them.", "values": {"refractive_index_at_long_wavelengths": 2.52, "electronic_permittivity": 6.33, "refractive_index_at_589_nm": 2.76, "refractive_index_at_589_nm_by_polarisation": {"along a": 2.76, "along b": 2.72, "along c": 2.8}, "birefringence_at_long_wavelengths": 0.019, "birefringence_at_589_nm": 0.083, "abbe_number": null, "onset_of_direct_absorption_at_1_per_μm_eV": 2.23, "onset_above_band_gap_eV": 0.26, "onset_of_direct_absorption_at_10_per_μm_eV": 3.3, "direct_absorption_at_589_nm_per_μm": 0.14, "efficiency_of_an_ideal_solar_cell_0.5_μm_thick_by_direct_absorption_percent": 15.9}, "structure": {"cell": {"a": 11.231, "b": 4.118, "c": 11.628}, "sites": [["Sr", "4c", 0.1804, 0.25, 0.0088], ["La", "4c", 0.0114, 0.25, 0.6826], ["Cu", "4c", 0.2549, 0.25, 0.2893], ["S", "4c", 0.1173, 0.25, 0.4415], ["S", "4c", 0.2768, 0.25, 0.6967], ["S", "4c", 0.4476, 0.25, 0.3592]], "relaxed_in": "r²SCAN", "starting_structure": "a calculated one from the Materials Project"}, "ground_state": {"method": "r²SCAN", "program": "dft", "energy_above_hull_meV_per_atom": 0, "magnetic_order": "none"}, "notes_on_the_results": {"notes": ["Every transition is moved up by 0.62 eV, which makes the least direct gap 1.97 eV, as in HSE06. That is also its band gap.", "The transition across r²SCAN's least direct gap, at Γ, is forbidden or nearly so: its Kane energy 2|p|²/m is under 0.01 eV. The first transition at that point whose mean Kane energy is 1 eV or more lies 0.98 eV higher.", "Some polarisation reaches 1 per μm at 2.18 eV, and at 2.44 eV all of them do, a spread of 0.26 eV. By axis, it is first reached at 2.39 eV along a, 2.44 eV along b and 2.18 eV along c.", "Up to 9 eV, the mean ε₂, smoothed, has peaks of 6.6 at 4.1 eV and 8.4 at 7.9 eV.", "Light of 589 nm lies above the direct gap, so the index there is the real part of a complex one, which we haven't tested and which can change fast with the wavelength. The mean index rises by 0.1945 from 656 to 486 nm, for an Abbe number of 9.1, which doesn't count, since the crystal absorbs at or near those wavelengths.", "Sunlight (AM1.5G) offers 15.3 mA/cm² above the band gap of 1.97 eV, of which a film 500 nm thick on a mirror, with no reflection at its front, absorbs 10.4. With only the radiative loss of a perfect absorber with that gap, a film's efficiency would be 15.9%.", "The remaining notes are on the crystal's structure and ground state.", "Learned potentials relaxed some other structures of this formula and put them higher, and DFT didn't calculate them, so one may still be lower."]}, "run_times": {"this_property": ["HSE06 single point (24 atoms, 32 k-points): 35 s on 32 vCPUs (AMD EPYC).", "r²SCAN single point with independent-particle optics, 2 runs (24 atoms, 32 k-points): 64 s (1 k-point for the optics, 103 empty bands) and 25 min (169 empty bands) on 4 vCPUs (AMD EPYC).", "Together these used 2.0 vCPU-hours."]}}